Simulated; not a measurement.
{"formula": "ScV6Ga6", "space_group": "Immm", "property": "orbital make-up of the electronic states", "method": {"name": "r²SCAN, with Löwdin's projections of the states", "program": "our DFT code", "known_error": "In our tests on 61 crystals, our DFT code and VASP agreed within 0.05 eV on a centre and 1 point on a share nine times in ten, but another choice of orbitals often changes a share by 10 to 60% of itself, and typically moves a centre by 0.1 eV, or by 0.3 for an early metal's d and 0.7 for a metal's p."}, "notes": ["Our DFT code projects the states on free atoms' orbitals, made orthogonal by Löwdin's method, and our own script averages over energy, so counts and shares are approximate.", "A shell's centre is the mean energy of the middle 80% of its filled states, over all its element's atoms, and its marks are the means around their 10% and 90% points. Its count includes its share of the bonds, so a formally empty shell has one too.", "Energies are from the Fermi level, and states are counted down to −17 eV. A shell may have gaps between its marks, so its centre is a mean and needn't be a level. Weight in a distant band can pull a mark far out, and the centre too.", "Densities of states are of both spins, and are converged to about 5%, except beside narrow peaks and in dips. Those at the Fermi level are averaged over about 0.1 eV, so beside a steep edge they take in its tail.", "The rest of the states lies in shells that aren't named, such as most elements' outer s, or in no orbital, as between the atoms. Most metals' empty p shells aren't projected on, so their neighbours' counts and shares take in part of that weight.", "The d shell of Sc is wide enough to take in part of the neighbours' states, so its weight in the filled states and at the Fermi level can be too high.", "The remaining notes are on the crystal's structure and ground state.", "r²SCAN can give a metal moments that are too large, or that the real one lacks, and can choose the wrong order."], "caution": "The crystal's structure or ground state is in some doubt; see the notes after the results.", "values": {"filled_shells": {"Sc 3d": {"electrons_per_atom": 1.9, "centre_eV": -1.6, "lower_mark_eV": -5.5, "upper_mark_eV": -0.2}, "V 3d": {"electrons_per_atom": 3.9, "centre_eV": -1.45, "lower_mark_eV": -3.6, "upper_mark_eV": -0.4}, "Ga 4s": {"electrons_per_atom": 1.2, "centre_eV": -6.31, "lower_mark_eV": -8.5, "upper_mark_eV": -2.9}, "Ga 4p": {"electrons_per_atom": 2.3, "centre_eV": -2.57, "lower_mark_eV": -6.6, "upper_mark_eV": -0.6}}, "states_at_the_fermi_level_per_eV_per_atom": 0.56, "mean_states_per_eV_per_atom_in_ranges_from_the_fermi_level": {"−1.5 to 0 eV": 1.03, "−0.3 to 0 eV": 0.69, "0 to 0.3 eV": 0.59, "0 to 1.5 eV": 0.59}, "shares_at_the_fermi_level_percent": {"V 3d": 65, "Ga 4p": 21, "Sc 3d": 8, "Ga 4s": 2, "the rest": 5}, "states_at_the_fermi_level_per_eV_per_atom_of_its_element": {"Sc 3d": 0.61, "V 3d": 0.78, "Ga 4s": 0.019, "Ga 4p": 0.25}}, "structure": {"cell": {"a": 5.139, "b": 8.969, "c": 8.914}, "sites": [["Sc", "2a", 0, 0, 0], ["V", "4j", 0.5, 0, 0.2441], ["V", "8k", 0.25, 0.25, 0.25], ["Ga", "4g", 0, 0.3402, 0], ["Ga", "4h", 0, 0.3295, 0.5], ["Ga", "4i", 0, 0, 0.3093]], "relaxed_in": "r²SCAN", "starting_structure": "a calculated one from the Open Quantum Materials Database"}, "ground_state": {"method": "r²SCAN", "program": "our DFT code", "energy_above_hull_meV_per_atom": 122, "magnetic_order": "ferrimagnetic"}, "notes_on_the_results": {"notes": ["Within 1.5 eV of the Fermi level the density of states, per eV and atom and averaged over about 0.1 eV, is highest (1.24) at −1.25 eV. It stays above half of that from −1.98 to −0.08 eV, which reaches beyond those 1.5 eV. Within 1.5 eV of the Fermi level it is lowest (0.41) at +0.80 eV.", "The remaining notes are on the crystal's structure and ground state.", "In its magnetic order, a distortion strains the crystal by up to 0.9% and shifts atoms by up to 0.05 Å, which is averaged out in the structure that is given."]}, "run_times": {"this_property": ["Our DFT code, r²SCAN single point with density of states (13 atoms, 288 k-points, 1,815-point k-mesh for the density of states, spin-polarised): 3.5 min on 16 vCPUs (Intel Xeon)."]}}